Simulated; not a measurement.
{"formula": "GaVO3", "space_group": "Pnma", "property": "vacancy", "of": {"defect": "O vacancy", "charge": 0}, "method": {"name": "r²SCAN+U (U = 1 eV on V) supercell, relaxed in a fixed cell", "program": "dft", "known_error": ""}, "notes": ["Only the neutral defect was calculated, though in a crystal with a gap a charged one may cost less.", "An element's sites are numbered in the order in which the structure lists them.", "The remaining notes are on the crystal's structure and ground state.", "In our tests on oxides, the gap in r²SCAN with a U missed measured ones by 0.5 eV on average, and was about as often too wide as too narrow.", "r²SCAN+U can choose the wrong magnetic order, or give one to a crystal that really has none."], "caution": "The crystal's structure or ground state is in some doubt; see the notes after the results.", "structure": {"cell": {"a": 5.067, "b": 7.767, "c": 5.053}, "sites": [["Ga", "4c", 0.0117, 0.25, 0.4839], ["V", "4a", 0, 0, 0], ["O", "4c", 0.3758, 0.25, 0.3719], ["O", "8d", 0.1701, 0.5742, 0.3421]], "relaxed_in": "r²SCAN+U (U = 1 eV on V)", "starting_structure": "a calculated one from the Alexandria database"}, "values": {"formation_energy_with_its_atom_put_in_its_element_eV": null, "element_as": null, "change_of_net_moment_muB": null}, "ground_state": {"method": "r²SCAN+U", "program": "dft", "energy_above_hull_meV_per_atom": 109, "magnetic_order": "ferromagnetic"}, "notes_on_the_results": {"notes": ["Its energy isn't settled. The crystal itself has a lower form, into which the defect lets it relax. With the atom put back, the supercell of 80 atoms relaxes to 8 meV per atom under the crystal, or 0.65 eV in all. There O has moved furthest, by 0.50 Å, and to within 0.1 Å the space group is Pna2_1. In a supercell of 80 atoms that repeats every 10.1 Å, the calculation gave 5.29 eV for the vacancy on O2, against O₂'s fitted energy. The vacancy is set against the supercell relaxed without it, which lies 0.65 eV under the undistorted crystal. A lone vacancy's energy in this crystal may be very different, so nothing here counts as a value. A learned potential (PET-OMat) finds the crystal itself ready to distort, as DFT does, so DFT started from the undistorted crystal. Other minima weren't looked for, and one may be lower.", "The remaining notes are on the crystal's structure and ground state.", "The crystal lies 109 meV per atom above another structure of this formula, one from our own calculations in space group C2/c."]}, "run_times": {"this_property": ["The learned potential PET-OMat, relaxations of a supercell with a vacancy (79 atoms, 2 defect positions): 79 s on 16 vCPUs (AMD EPYC).", "r²SCAN+U relaxation in a fixed cell, 8 runs (8 k-points, spin-polarised): from 71 s (79 atoms, 7 steps) to 7.5 min (79 atoms, 14 steps) on 16 vCPUs (Intel Xeon), summing to 28 min.", "r²SCAN+U single point, 2 runs (20 atoms, spin-polarised): 17 s (32 k-points) and 34 s (108 k-points) on 4 vCPUs (Intel Xeon).", "r²SCAN+U single point, 3 runs (3×3×3 k-mesh, spin-polarised): from 2.6 min (79 atoms) to 4.2 min (80 atoms) on 16 vCPUs (Intel Xeon), summing to 9.9 min.", "Together these used 11 vCPU-hours.", "Its runs, timed or not, include those on the perfect crystal, but not any shared ones behind its element's energy."]}}